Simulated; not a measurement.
{"reaction": "SiH3(OEt) → SiH2(OEt) + H", "what": "Loss of H from ethoxysilane as a radical, in the gas", "ligands": {"OEt": "ethoxo"}, "about": "Each species is calculated as one uncharged molecule in vacuum, in its lowest form found, whatever its form in a real solid, liquid or vapour. Molecules are chosen to fill series, and some have never been made.", "series": ["Loss of H from MH3(OEt) as a radical, in the gas", "Loss of X from Si(OEt)X3 as a radical, in the gas", "Loss of H from SiH3Z as a radical, in the gas"], "method": {"program": "The DFT code, in Gaussian basis sets, with all electrons and scalar relativity (X2C).", "structures": "Shapes, conformers and spins were searched with the learned potential OrbMol-v2. The lowest few of each spin were then relaxed in PBE0-D3(BJ), which also gave the harmonic vibrations. That used x2c-TZVPPall on C and H, and the energies' basis on other atoms.", "energies": "Single points on those structures, each with a search for lower electronic states, in x2c-TZVPPall (quadruple zeta from K on) with added diffuse functions, and with no counterpoise correction. Open shells are unrestricted, and so is a singlet where that lowers it. Each species has the spin that is lowest in ωB97M-V, which is the main method. ωB97M(2) is a double hybrid.", "CCSD(T)": "On restricted Hartree–Fock orbitals, in x2c-TZVPPall, plus MP2's change on going to x2c-QZVPPall with added diffuse functions. Hf to Hg instead have cc-pwCVTZ-PP and cc-pwCVQZ-PP, with core potentials. The valence is correlated, with any shells just under it, and the rest is frozen. It isn't extrapolated to a complete basis.", "thermal_terms": "An ideal gas at 1 bar, of rigid rotors with PBE0-D3(BJ)'s unscaled harmonic vibrations. The entropy of modes under about 100 cm⁻¹ is damped by Grimme's formula. Only one conformer counts, so entropies and free energies of floppy molecules are rough. All the methods share these terms, and the spin–orbit shift.", "charges_and_bond_orders": "Intrinsic charges and spin populations come from the DFT code's own form of intrinsic atomic orbitals, and bond orders are Wiberg–Mayer indices in similar orbitals.", "spin_orbit_coupling": "Only degenerate radicals' first-order lowering is counted, from their PBE0 orbitals, or for a free atom from the DFT code's built-in PBE atom."}, "check_against_measurements": "On 36 measured main-group bond enthalpies (nearly all to H, halogens or alkyls, and none of them to Ga or In), ωB97M-V is off by a mean of 10 kJ/mol (3.1%), and passes the marks that were set beforehand. Its changes between like molecules are 18% off, and 40 of the 40 clear ones have the right sign. The other methods' mean errors are PBE0-D3(BJ) 4.7% on 39, r²SCAN-D4 5.4% on 39, ωB97M(2) 3.3%, CCSD(T) 3.3% on 38. Cases that the two ωB97M functionals were probably fitted to don't count for those.", "check_of_the_search": "Of 139 random reactions that were searched again, with 2.5 times the effort and other random starts, 0 of 263 species and 2 of 32 saddles came out over 4 kJ/mol lower. The largest fall in a barrier was 41 kJ/mol (13%). The reaction enthalpies moved by a mean of 0.1 kJ/mol (0.04%). That leaves out 1 whose repeat hadn't ended.", "products_less_reactants": {"enthalpy_at_298_K_kJ_per_mol": {"ωB97M-V": 389.0, "PBE0-D3(BJ)": 365.9, "r²SCAN-D4": 367.2, "ωB97M(2)": 388.6, "CCSD(T)": 387.9}, "agreement": "The 5 values agree on its sign. They span 23 kJ/mol, or 6% of ωB97M-V's.", "its_parts_kJ_per_mol": {"ωB97M-V electronic energy": 408.3, "spin–orbit shift": 0.0, "PBE0-D3(BJ) zero-point energy": -25.1, "heating to 298 K": 5.8}, "PBE0-D3(BJ)_entropy_at_298_K_J_per_mol_K": 123, "ωB97M-V_Gibbs_energy_at_1_bar_kJ_per_mol": {"298 K": 352, "500 K": 327, "700 K": 300}, "D3(BJ)_dispersion's_part_of_PBE0's_value_kJ_per_mol": 0.7}, "the_broken_bond_in_PBE0-D3(BJ)": {"ligand": "H", "distances_Å": {"Si–H": 1.489}, "bond_order": 0.91, "relaxed_force_constant_N_per_m": 276, "ligand's_intrinsic_charge_e": -0.16, "ligand's_Bader_charge_e": -0.68, "electronic_energy_to_part_the_unrelaxed_fragments_kJ_per_mol": 385, "their_relaxation_afterwards_kJ_per_mol": {"the rest": -1, "the ligand": 0}}, "ceilings_on_the_rate": {"method": "A rough ceiling, as no path was searched: the equilibrium constant, times the rate at which the two products would rejoin if every collision of hard spheres 5 Å across did so, and at most kT/h. A barrier to rejoining, a change of spin or the need to line up makes the real rate lower, perhaps by powers of ten. It's the forward rate alone, in the high-pressure limit, so a small molecule at a reactor's pressure can be far slower, and a surface far faster. The rates aren't checked against measurements, and an error of 10 kJ/mol changes one 8-fold at 300 °C. The methods share their entropies, whose error can be tenfold too, and isn't in the spread.", "200 °C": {"log10_of_the_rate_per_s": {"ωB97M-V": -25.9, "PBE0-D3(BJ)": -23.3, "r²SCAN-D4": -23.4, "ωB97M(2)": -25.8, "CCSD(T)": -25.7}, "spread_across_methods_in_powers_of_ten": 2.6, "in_ωB97M-V": {"set_by": "the products' parting", "ΔH_kJ_per_mol": 392, "log10_of_the_prefactor_of_exp(−ΔH/RT)_per_s": 17.4}}, "300 °C": {"log10_of_the_rate_per_s": {"ωB97M-V": -18.3, "PBE0-D3(BJ)": -16.2, "r²SCAN-D4": -16.3, "ωB97M(2)": -18.3, "CCSD(T)": -18.2}, "spread_across_methods_in_powers_of_ten": 2.1, "in_ωB97M-V": {"set_by": "the products' parting", "ΔH_kJ_per_mol": 393, "log10_of_the_prefactor_of_exp(−ΔH/RT)_per_s": 17.4}}, "400 °C": {"log10_of_the_rate_per_s": {"ωB97M-V": -13.0, "PBE0-D3(BJ)": -11.3, "r²SCAN-D4": -11.4, "ωB97M(2)": -13.0, "CCSD(T)": -13.0}, "spread_across_methods_in_powers_of_ten": 1.8, "in_ωB97M-V": {"set_by": "the products' parting", "ΔH_kJ_per_mol": 393, "log10_of_the_prefactor_of_exp(−ΔH/RT)_per_s": 17.5}}}, "species": [{"species": "SiH3(OEt)", "name": "ethoxysilane", "formula": "C2H8OSi", "spin": "singlet", "starts_relaxed": {"by the learned potential": 24, "by DFT, until clearly higher": 2}, "in_PBE0-D3(BJ)": {"bonds_to_the_centre": [{"ligand": "H", "count": 1, "distances_Å": {"Si–H": 1.479}, "bond_order": 0.95, "relaxed_force_constant_N_per_m": 290, "ligand's_intrinsic_charge_e": -0.13}, {"ligand": "H", "count": 2, "distances_Å": {"Si–H": 1.489}, "bond_order": 0.91, "relaxed_force_constant_N_per_m": 276, "ligand's_intrinsic_charge_e": -0.16}, {"ligand": "OEt", "count": 1, "distances_Å": {"Si–O": 1.642}, "bond_order": 0.79, "relaxed_force_constant_N_per_m": 470, "ligand's_intrinsic_charge_e": -0.45}], "angles_degrees": {"H–Si–H": [108, 110], "H–Si–O": [107, 111]}, "centre's_charge_e": {"intrinsic": 0.91, "Bader": 2.86}, "dipole_moment_D": 1.12, "highest_filled_level_eV": -8.11, "orbital_gap_eV": 7.93, "zero_point_energy_kJ_per_mol": 250.7, "entropy_at_298_K_J_per_mol_K": 325, "strongest_harmonic_infrared_bands_[cm⁻¹,km/mol]": [[950, 127], [983, 171], [1154, 235], [2196, 240], [2253, 104]], "atoms_Å": "Si 0.000 0.000 0.000; H -1.340 -0.482 -0.400; H 0.395 -0.595 1.307; H 1.016 -0.402 -1.012; C 0.594 3.884 0.494; C 1.006 2.434 0.476; O -0.103 1.635 0.109; H 0.242 4.193 -0.491; H -0.212 4.043 1.212; H 1.439 4.516 0.775; H 1.826 2.281 -0.238; H 1.372 2.130 1.465"}}, {"species": "SiH2(OEt)", "name": "ethoxodihydridosilicon", "formula": "C2H7OSi", "spin": "doublet", "⟨S²⟩_in_ωB97M-V": 0.751, "starts_relaxed": {"by the learned potential": 32, "by DFT, until clearly higher": 2}, "in_PBE0-D3(BJ)": {"bonds_to_the_centre": [{"ligand": "H", "count": 1, "distances_Å": {"Si–H": 1.488}, "bond_order": 0.95, "relaxed_force_constant_N_per_m": 275, "ligand's_intrinsic_charge_e": -0.11}, {"ligand": "H", "count": 1, "distances_Å": {"Si–H": 1.498}, "bond_order": 0.93, "relaxed_force_constant_N_per_m": 260, "ligand's_intrinsic_charge_e": -0.14}, {"ligand": "OEt", "count": 1, "distances_Å": {"Si–O": 1.644}, "bond_order": 0.89, "relaxed_force_constant_N_per_m": 462, "ligand's_intrinsic_charge_e": -0.42}], "angles_degrees": {"H–Si–H": [111], "H–Si–O": [106, 110]}, "centre's_charge_e": {"intrinsic": 0.68, "Bader": 2.14}, "centre's_intrinsic_spin_population": 0.85, "dipole_moment_D": 1.29, "highest_filled_level_eV": -5.78, "orbital_gap_eV": 3.72, "zero_point_energy_kJ_per_mol": 225.6, "entropy_at_298_K_J_per_mol_K": 333, "strongest_harmonic_infrared_bands_[cm⁻¹,km/mol]": [[789, 91], [901, 76], [1148, 258], [2130, 97], [2199, 133]], "atoms_Å": "Si 0.000 0.000 0.000; H -0.288 -1.186 0.851; H 0.000 1.259 0.812; C 3.705 0.352 -1.305; C 2.251 0.752 -1.291; O 1.495 -0.252 -0.636; H 4.086 0.250 -0.288; H 3.833 -0.602 -1.817; H 4.299 1.107 -1.824; H 2.124 1.713 -0.777; H 1.878 0.873 -2.314"}}, {"species": "H", "name": "hydrogen atom", "formula": "H", "smiles": "[H]", "spin": "doublet", "⟨S²⟩_in_ωB97M-V": 0.75}], "run_times": ["search over shapes, conformers and spins, with the learned potential OrbMol-v2, 2 runs (11 to 12 atoms): 13 to 32 s each on 4 vCPUs (AMD EPYC).", "PBE0-D3(BJ) relaxations and vibrations, in the DFT code, 3 runs (1 to 12 atoms): 4 to 109 s each on 4 vCPUs (AMD EPYC, Intel Xeon).", "single points in four functionals, with PBE0's charges and bond orders, in the DFT code, 3 runs (1 to 12 atoms): 7 to 72 s each on 4 vCPUs (AMD EPYC, Intel Xeon).", "CCSD(T) in a triple-zeta basis, and MP2 in a quadruple-zeta one, in the DFT code, 2 runs (11 to 12 atoms): 21 to 100 s each on 8 vCPUs (AMD EPYC).", "CCSD(T) in a triple-zeta basis, and MP2 in a quadruple-zeta one, in the DFT code (1 atoms): 2 s on 4 vCPUs (AMD EPYC).", "PBE0-D3(BJ) single points of the two unrelaxed fragments, in the DFT code (11 atoms): 8 s on 4 vCPUs (AMD EPYC)."]}